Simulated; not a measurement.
{"subject": "Diffusion of the Ti interstitial along the Σ7 (321)[-111] symmetric tilt boundary of TiN (rock salt)", "series": ["Interstitials diffusing along the Σ7 (321)[-111] symmetric tilt boundary of TiN (rock salt), in which the moving element changes", "Diffusion of the Ti interstitial along grain boundaries of TiN (rock salt), in which the boundary changes"], "method": "Plane-wave PAW r²SCAN, at a cutoff of 510 eV, with no spin–orbit coupling, zero-point energy, tunnelling or entropy. The periodic cell has 264 sites and one defect, 9.5 Å from its images. Its size is fixed, as are the atoms at its second boundary, 12.9 Å away. The perfect crystal's cell has 128 sites, and meshes that are about as dense. The perfect crystal's lowest form was also relaxed in r²SCAN in a cell of 432 sites. That changes its lowest energy by -0.22 eV in r²SCAN, and the segregation energies count from there. PBEsol and RPBE take r²SCAN's change. The perfect crystal's barriers are still the smaller cell's. A learned potential proposed the defect's forms and the hops between them, some of several atoms at once, within about 4.5 Å of the boundary. An optimiser of ours then relaxed on r²SCAN's forces the forms that might be lowest, and the forms and saddles of the lowest routes, aiming at 0.03 eV/Å, on 4 k-points and with a Gaussian smearing of 0.25 eV. Those runs had no spin. Hops in which atoms pass from site to site in a ring round the cell were left out. Each relaxed hop was traced from end to end, in steps that move no atom by more than about 1 Å, so a short one may have no points but its ends and its top. No frequencies were calculated. Each energy is a single point on 22 k-points, with a search for lower electronic states, extrapolated from a smearing of 0.15 eV. There the program solves a few k-points and interpolates to the rest, and the search's trials take a coarser mesh. The other methods are such single points on r²SCAN's deciding structures, on 22 k-points, scaled to their own volume of TiN: PBEsol (480 eV, lengths × 0.9931) and RPBE (480 eV, lengths × 1.01). Lengths, charges and moments are r²SCAN's. A route is a chain of hops that carries the defect on without end, at least partly along the named direction, and its migration barrier is its highest point over that defect's lowest form. Of the host's atoms only Ti was sent from site to site, so forms and routes with antisites weren't sought, though any that turned up count. They could raise or lower the barrier. The clean boundary has the crystal's composition, and a strongly bound defect may mean that a real one doesn't. Each migration barrier counts from the lowest state in its own cell, so where the boundary binds the mover it can have a higher one than the crystal and still carry more.", "known_errors": "In random cases without a gap, a second search, twice as hard and on another potential, changed the easiest direction's value by 0.03 eV on average (2% of the mean value), and by over 0.1 eV in 4 of 32, and the other direction's by 0.02 eV on average (1% of the mean value), and by over 0.1 eV in 3 of 32. In tests, mostly of metals' grain boundaries, a new search in a cell of about twice the area changed the easiest direction's value by 0.15 eV on average (8% of the mean value), and by over 0.1 eV in 7 of 12, and the other direction's by 0.13 eV on average (6% of the mean value), and by over 0.1 eV in 3 of 11. One ordered boundary or interface at 0 K isn't a real one, which is more disordered and has many routes. ", "lab_check": "Too few measurements could be compared to pass or fail our migration barriers in conducting compounds. The mean error of r²SCAN was 1.56 eV for 3 loosely measured activation energies of guests in films of TiN (205% of their size, with all of ours too high). Such measurements disagree widely, and a film may have open gaps between its grains.", "clean_boundary": {"method": "r²SCAN", "crystal": "rock salt", "sigma": 7, "disorientation_deg": 38.21, "energy_J_m2": 2.45, "excess_volume_A": 0.44, "work_of_separation_J_m2": 2.92, "roomiest_hole_radius_A": 1.97, "roomiest_hole_radius_in_the_bulk_A": 1.83, "repeat_in_coincidence_cells": 1, "found_by": "A search of 1,508 trials on interatomic potentials, ranked by the learned PET-MAD, varied the grains' slide, the boundary's number of atoms and its repeat, at the crystal's composition. r²SCAN relaxed the lowest candidates, and this is the lowest of those that ended soundly, or the simplest that ties with it. Another form lies within 3% of its energy."}, "in_the_perfect_crystal": [{"defect": "the Ti interstitial", "searched": {"PET-MAD": {"starts": 39, "forms": 3, "paths": 180}, "r²SCAN": {"forms": 3, "paths": 6, "further_tops_looked_at": 12}}, "forms": [{"form": "A", "Ti_atom_farthest_off_a_site": {"neighbours_A": {"N": [1.9, 1.9, 1.9, 1.91], "Ti": [2.27, 2.28, 2.28, 2.28]}, "next_atom_beyond_those_A": 3.55, "Voronoi_volume_A3": 7.6, "from_the_nearest_Ti_site_A": 1.82, "Bader_charge_e": 1.38}, "host_atoms_well_off_their_sites": 1, "over_the_lowest_form_eV": {"r²SCAN": 0.0}}, {"form": "B", "Ti_atom_farthest_off_a_site": {"neighbours_A": {"N": [1.92, 1.92, 1.92], "Ti": [1.95]}, "next_atom_beyond_those_A": 2.47, "Voronoi_volume_A3": 9.2, "from_the_nearest_Ti_site_A": 0.98, "Bader_charge_e": 1.12, "moment_muB": 0.16}, "host_atoms_well_off_their_sites": 2, "over_the_lowest_form_eV": {"r²SCAN": 0.07}}], "main_hops": [{"hop": 1, "between_forms": ["A", "B"], "atoms_that_move_A": [["Ti", 0.85]], "Ti_at_the_top": {"neighbours_A": {"N": [1.9, 1.9, 1.91, 2.13], "Ti": [2.09, 2.34, 2.36, 2.36]}, "next_atom_beyond_those_A": 3.25, "Voronoi_volume_A3": 8.2, "Bader_charge_e": 1.27}, "top_over_its_two_ends_eV": {"r²SCAN": [0.16, 0.09]}, "top_over_the_lowest_form_eV": {"r²SCAN": 0.16}}], "lowest_route_in_any_direction": {"hops_in_a_repeat": 4, "repeat_A": 5.98, "highest_hop": 1, "migration_barrier_eV": {"r²SCAN": 0.16, "PBEsol": 0.09, "RPBE": 0.15}}}], "at_the_boundary": [{"defect": "the Ti interstitial", "searched": {"PET-MAD": {"starts": 216, "forms": 86, "paths": 929}, "r²SCAN": {"forms": 21, "paths": 8, "further_tops_looked_at": 16}}, "forms": [{"form": "A", "Ti_atom_farthest_off_a_site": {"height_A": 0.04, "neighbours_A": {"N": [1.95, 1.95, 1.96, 1.98]}, "next_atom_beyond_those_A": 2.54, "Voronoi_volume_A3": 10.0, "from_the_nearest_Ti_site_A": 2.3, "Bader_charge_e": 1.44}, "host_atoms_well_off_their_sites": 1, "over_the_lowest_form_eV": {"r²SCAN": 0.0}}, {"form": "B", "Ti_atom_farthest_off_a_site": {"height_A": 0.03, "neighbours_A": {"N": [1.94, 1.95, 1.96, 2.0]}, "next_atom_beyond_those_A": 2.55, "Voronoi_volume_A3": 9.9, "from_the_nearest_Ti_site_A": 2.32, "Bader_charge_e": 1.43}, "host_atoms_well_off_their_sites": 1, "over_the_lowest_form_eV": {"r²SCAN": 0.04}}, {"form": "C", "Ti_atom_farthest_off_a_site": {"height_A": 0.0, "neighbours_A": {"N": [1.92, 1.93, 1.96, 1.99]}, "next_atom_beyond_those_A": 2.6, "Voronoi_volume_A3": 9.9, "from_the_nearest_Ti_site_A": 2.33, "Bader_charge_e": 1.45}, "host_atoms_well_off_their_sites": 1, "over_the_lowest_form_eV": {"r²SCAN": 0.08}}, {"form": "D", "Ti_atom_farthest_off_a_site": {"height_A": 0.01, "neighbours_A": {"N": [1.92, 1.93, 1.97, 2.0]}, "next_atom_beyond_those_A": 2.59, "Voronoi_volume_A3": 9.9, "from_the_nearest_Ti_site_A": 2.32, "Bader_charge_e": 1.43}, "host_atoms_well_off_their_sites": 1, "over_the_lowest_form_eV": {"r²SCAN": 0.09}}, {"form": "E", "Ti_atom_farthest_off_a_site": {"height_A": 0.02, "neighbours_A": {"N": [1.93, 1.94, 1.95, 2.0]}, "next_atom_beyond_those_A": 2.56, "Voronoi_volume_A3": 9.9, "from_the_nearest_Ti_site_A": 2.34, "Bader_charge_e": 1.44}, "host_atoms_well_off_their_sites": 1, "over_the_lowest_form_eV": {"r²SCAN": 0.13}}, {"form": "F", "Ti_atom_farthest_off_a_site": {"height_A": 0.06, "neighbours_A": {"N": [1.92, 1.92, 1.94, 2.0]}, "next_atom_beyond_those_A": 2.6, "Voronoi_volume_A3": 9.8, "from_the_nearest_Ti_site_A": 2.28, "Bader_charge_e": 1.46}, "host_atoms_well_off_their_sites": 1, "over_the_lowest_form_eV": {"r²SCAN": 0.19}}, {"form": "G", "Ti_atom_farthest_off_a_site": {"height_A": 0.06, "neighbours_A": {"N": [1.91, 1.92, 1.94, 2.0]}, "next_atom_beyond_those_A": 2.59, "Voronoi_volume_A3": 9.7, "from_the_nearest_Ti_site_A": 2.29, "Bader_charge_e": 1.46}, "host_atoms_well_off_their_sites": 1, "over_the_lowest_form_eV": {"r²SCAN": 0.22}}, {"form": "H", "Ti_atom_farthest_off_a_site": {"height_A": 0.01, "neighbours_A": {"N": [1.92, 1.93, 1.96, 2.0]}, "next_atom_beyond_those_A": 2.61, "Voronoi_volume_A3": 9.8, "from_the_nearest_Ti_site_A": 2.33, "Bader_charge_e": 1.45}, "host_atoms_well_off_their_sites": 1, "over_the_lowest_form_eV": {"r²SCAN": 0.22}}, {"form": "I", "Ti_atom_farthest_off_a_site": {"height_A": 1.04, "neighbours_A": {"N": [1.9, 1.98, 2.01, 2.23], "Ti": [2.21]}, "next_atom_beyond_those_A": 2.59, "Voronoi_volume_A3": 10.3, "from_the_nearest_Ti_site_A": 1.16, "Bader_charge_e": 1.24}, "host_atoms_well_off_their_sites": 2, "over_the_lowest_form_eV": {"r²SCAN": 1.5}}, {"form": "J", "Ti_atom_farthest_off_a_site": {"height_A": 1.06, "neighbours_A": {"N": [1.9, 1.97, 2.01, 2.2], "Ti": [2.21]}, "next_atom_beyond_those_A": 2.58, "Voronoi_volume_A3": 10.2, "from_the_nearest_Ti_site_A": 1.17, "Bader_charge_e": 1.28}, "host_atoms_well_off_their_sites": 2, "over_the_lowest_form_eV": {"r²SCAN": 1.6}}, {"form": "K", "Ti_atom_farthest_off_a_site": {"height_A": 0.15, "neighbours_A": {"N": [1.94, 1.99, 1.99, 2.03]}, "next_atom_beyond_those_A": 2.58, "Voronoi_volume_A3": 10.5, "from_the_nearest_Ti_site_A": 2.2, "Bader_charge_e": 1.53}, "host_atoms_well_off_their_sites": 3, "over_the_lowest_form_eV": {"r²SCAN": 3.12}}], "main_hops": [{"hop": 1, "between_forms": ["J", "I"], "atoms_that_move_A": [["N", 0.76]], "N_at_the_top": {"height_A": 0.04, "neighbours_A": {"Ti": [2.07, 2.21, 2.33, 2.38, 2.41, 2.6]}, "next_atom_beyond_those_A": 2.77, "Voronoi_volume_A3": 12.3, "Bader_charge_e": -1.78}, "top_over_its_two_ends_eV": {"r²SCAN": [0.04, 0.14]}, "top_over_the_lowest_form_eV": {"r²SCAN": 1.64}}, {"hop": 2, "between_forms": ["J", "E"], "atoms_that_move_A": [["Ti", 2.99]], "Ti_at_the_top": {"height_A": 0.62, "neighbours_A": {"N": [1.84, 1.96, 2.15], "Ti": [2.17, 2.36]}, "next_atom_beyond_those_A": 2.73, "Voronoi_volume_A3": 10.6, "Bader_charge_e": 1.29}, "top_over_its_two_ends_eV": {"r²SCAN": [2.03, 3.5]}, "top_over_the_lowest_form_eV": {"r²SCAN": 3.63}}, {"hop": 3, "between_forms": ["K", "E"], "atoms_that_move_A": [["Ti", 2.64], ["Ti", 1.04]], "Ti_at_the_top": {"height_A": 0.98, "neighbours_A": {"N": [1.86, 1.93]}, "next_atom_beyond_those_A": 2.2, "Voronoi_volume_A3": 12.4, "Bader_charge_e": 1.28, "moment_muB": 0.43}, "top_over_its_two_ends_eV": {"r²SCAN": [0.97, 3.97]}, "top_over_the_lowest_form_eV": {"r²SCAN": 4.1}}, {"hop": 4, "between_forms": ["I", "K"], "atoms_that_move_A": [["Ti", 2.22]], "Ti_at_the_top": {"height_A": 0.64, "neighbours_A": {"N": [1.95, 1.96]}, "next_atom_beyond_those_A": 2.24, "Voronoi_volume_A3": 11.6, "Bader_charge_e": 1.62}, "top_over_its_two_ends_eV": {"r²SCAN": [2.68, 1.05]}, "top_over_the_lowest_form_eV": {"r²SCAN": 4.18}}], "lowest_route_along_[-111]": {"hops_in_a_repeat": 4, "repeat_A": {"[-111]": 4.89, "[1-45]": 4.57}, "highest_hop": 4, "migration_barrier_eV": {"r²SCAN": 4.18, "PBEsol": 4.25, "RPBE": 4.0}}, "lowest_route_along_[1-45]": {"hops_in_a_repeat": 4, "repeat_A": {"[-111]": 4.89, "[1-45]": 4.57}, "highest_hop": 4, "migration_barrier_eV": {"r²SCAN": 4.18, "PBEsol": 4.25, "RPBE": 4.0}}}], "result": {"in the perfect crystal": {"migration_barrier_eV": {"r²SCAN": 0.16, "PBEsol": 0.09, "RPBE": 0.15}}, "along [-111]": {"migration_barrier_eV": {"r²SCAN": 4.18, "PBEsol": 4.25, "RPBE": 4.0}}, "along [1-45]": {"migration_barrier_eV": {"r²SCAN": 4.18, "PBEsol": 4.25, "RPBE": 4.0}}, "segregation_energy_eV_negative_if_bound": {"r²SCAN": -8.67, "PBEsol": -8.84, "RPBE": -8.36}, "easiest_top_over_the_lowest_state_in_the_perfect_crystal_eV": {"r²SCAN": -4.49, "PBEsol": -4.6, "RPBE": -4.36}, "easiest_direction_less_the_perfect_crystal_eV": {"r²SCAN": 4.02, "PBEsol": 4.16, "RPBE": 3.85}, "agreement": "The methods agree on the sign. In r²SCAN, PBEsol and RPBE the migration barrier is higher along the boundary. They span 0.31 eV, or 7% of the largest.", "with_the_segregation_energy_counted": {"about": "That difference plus the segregation energy is the change in the activation energy of the flux that this defect carries, while it's dilute and in equilibrium with the perfect crystal. A strongly bound one soon fills its sites, and then gains less. Another defect may carry more.", "easiest_direction_less_the_perfect_crystal_eV": {"r²SCAN": -4.65, "PBEsol": -4.69, "RPBE": -4.52}, "agreement": "The methods agree on the sign. In r²SCAN, PBEsol and RPBE that flux has a lower activation energy along the boundary. They span 0.17 eV, or 4% of the largest."}, "log10_rates": {"about": "The common logarithm of (kT/h) exp(−E/kT), per second, with that migration barrier as E. The prefactor is assumed, and entropies and correlation are left out, so it may be off by a few powers of ten. It's for a defect that is already there.", "at_100_C": {"easiest direction": {"r²SCAN": -43.6, "PBEsol": -44.5, "RPBE": -41.1, "spread": 3.4}, "perfect crystal": {"r²SCAN": 10.7, "PBEsol": 11.7, "RPBE": 10.9, "spread": 1.0}}, "at_400_C": {"easiest direction": {"r²SCAN": -18.1, "PBEsol": -18.7, "RPBE": -16.8, "spread": 1.9}, "perfect crystal": {"r²SCAN": 11.9, "PBEsol": 12.5, "RPBE": 12.0, "spread": 0.6}}}}, "structures": {"of": "the Ti interstitial, at the boundary, relaxed in r²SCAN", "cell_A": [[9.7738, -4.5713, 0.0], [2.4435, 9.1426, 0.0], [0.0, 0.0, 25.7566]], "boundary_at_z_A": 12.88, "symbols": "N N N N N N N N N N N N N N N N N N Ti Ti Ti Ti Ti Ti Ti Ti Ti Ti Ti Ti Ti Ti Ti Ti Ti Ti N N N N N N N N N N N N N N N N N N N N N N N N N N N N N N N N N N N N N N N N N N N N N N N N N N N N N N N N N N N N N N N N N N N N N N N N N N N N N N N N N N N N N N N N N N N N N N N N N N N N N N N N N N N N N N N N N N Ti Ti Ti Ti Ti Ti Ti Ti Ti Ti Ti Ti Ti Ti Ti Ti Ti Ti Ti Ti Ti Ti Ti Ti Ti Ti Ti Ti Ti Ti Ti Ti Ti Ti Ti Ti Ti Ti Ti Ti Ti Ti Ti Ti Ti Ti Ti Ti Ti Ti Ti Ti Ti Ti Ti Ti Ti Ti Ti Ti Ti Ti Ti Ti Ti Ti Ti Ti Ti Ti Ti Ti Ti Ti Ti Ti Ti Ti Ti Ti Ti Ti Ti Ti Ti Ti Ti Ti Ti Ti Ti Ti Ti Ti Ti Ti Ti Ti Ti Ti Ti Ti Ti Ti Ti Ti Ti Ti Ti Ti Ti Ti Ti Ti Ti", "lowest_form_A": [[-1.25, 2.78, 1.19], [3.69, 4.46, 1.52], [3.72, 4.38, 24.13], [-1.21, 2.72, 24.5], [-1.03, 5.62, 25.43], [1.4, 4.03, 25.71], [6.08, 2.78, 1.19], [11.02, 4.46, 1.52], [11.05, 4.38, 24.13], [6.12, 2.72, 24.5], [6.3, 5.62, 25.43], [8.72, 4.03, 25.71], [3.64, 7.35, 1.19], [8.58, 9.03, 1.52], [8.61, 8.95, 24.13], [3.68, 7.29, 24.5], [3.85, 10.19, 25.43], [6.28, 8.6, 25.71], [2.5, 2.85, 1.23], [0.11, 4.41, 1.47], [0.14, 4.35, 24.16], [2.49, 2.67, 24.47], [2.75, 5.68, 25.68], [2.63, 8.56, 25.68], [9.83, 2.85, 1.23], [7.44, 4.41, 1.47], [7.47, 4.35, 24.16], [9.82, 2.67, 24.47], [10.08, 5.68, 25.68], [9.96, 8.56, 25.68], [7.38, 7.42, 1.23], [5.0, 8.98, 1.47], [5.02, 8.92, 24.16], [7.38, 7.24, 24.47], [7.64, 10.25, 25.68], [7.51, 13.14, 25.68], [1.2, 6.08, 2.14], [1.18, 3.15, 2.71], [-1.24, 4.8, 3.24], [3.64, 6.42, 3.84], [3.63, 3.5, 4.4], [1.19, 5.14, 4.96], [1.18, 2.2, 5.52], [-1.26, 3.84, 6.08], [3.63, 5.47, 6.65], [1.19, 7.11, 7.18], [1.18, 4.17, 7.77], [1.19, 1.25, 8.31], [-1.27, 2.89, 8.9], [3.63, 4.51, 9.46], [1.16, 6.16, 9.96], [1.14, 3.23, 10.62], [-1.28, 4.84, 11.18], [3.64, 6.5, 11.58], [3.53, 3.59, 12.41], [1.14, 5.25, 12.82], [3.61, 6.24, 14.2], [-1.28, 4.57, 14.41], [1.24, 2.97, 15.14], [1.24, 5.9, 15.71], [3.68, 4.28, 16.2], [-1.23, 2.67, 16.78], [-1.2, 5.6, 17.35], [1.25, 3.97, 17.91], [1.26, 6.92, 18.49], [3.7, 5.29, 19.03], [-1.19, 3.67, 19.6], [1.25, 2.04, 20.14], [1.26, 4.98, 20.73], [1.25, 7.93, 21.28], [3.72, 6.29, 21.85], [-1.17, 4.68, 22.42], [1.26, 3.04, 22.94], [1.29, 5.98, 23.54], [8.53, 6.08, 2.14], [8.51, 3.15, 2.71], [6.09, 4.8, 3.24], [10.97, 6.43, 3.84], [10.95, 3.5, 4.4], [8.51, 5.14, 4.96], [8.51, 2.21, 5.53], [6.07, 3.84, 6.08], [10.95, 5.48, 6.65], [8.51, 7.11, 7.21], [8.5, 4.18, 7.78], [8.51, 1.24, 8.32], [6.07, 2.88, 8.91], [10.93, 4.54, 9.44], [8.5, 6.16, 10.01], [8.49, 3.23, 10.57], [6.05, 4.82, 11.23], [10.99, 6.5, 11.6], [10.85, 3.67, 12.24], [8.37, 5.11, 12.81], [10.96, 6.17, 14.15], [6.06, 4.63, 14.4], [8.58, 2.99, 15.1], [8.59, 5.92, 15.61], [11.0, 4.29, 16.24], [6.12, 2.68, 16.77], [6.15, 5.61, 17.34], [8.58, 3.98, 17.9], [8.59, 6.93, 18.47], [11.02, 5.3, 19.03], [6.14, 3.67, 19.6], [8.58, 2.04, 20.14], [8.6, 4.99, 20.72], [8.59, 7.93, 21.27], [11.04, 6.3, 21.85], [6.16, 4.68, 22.43], [8.59, 3.04, 22.94], [8.62, 5.98, 23.54], [6.09, 10.65, 2.14], [6.07, 7.72, 2.71], [3.65, 9.37, 3.24], [8.53, 11.0, 3.84], [8.51, 8.07, 4.4], [6.08, 9.71, 4.96], [6.07, 6.78, 5.53], [3.64, 8.41, 6.06], [8.51, 10.04, 6.66], [6.08, 11.68, 7.21], [6.07, 8.75, 7.77], [6.08, 5.81, 8.34], [3.64, 7.46, 8.86], [8.51, 9.08, 9.49], [6.09, 10.73, 10.01], [6.04, 7.8, 10.63], [3.63, 9.44, 11.13], [8.57, 11.05, 11.61], [8.41, 8.14, 12.48], [5.99, 9.78, 12.8], [8.58, 10.89, 14.08], [3.63, 9.21, 14.5], [6.16, 7.58, 15.11], [6.15, 10.5, 15.63], [8.57, 8.86, 16.16], [3.72, 7.24, 16.86], [3.7, 10.18, 17.37], [6.15, 8.56, 17.9], [6.15, 11.49, 18.47], [8.59, 9.87, 19.02], [3.71, 8.24, 19.62], [6.15, 6.61, 20.14], [6.16, 9.56, 20.73], [6.14, 12.5, 21.27], [8.6, 10.87, 21.85], [3.72, 9.25, 22.43], [6.15, 7.61, 22.95], [6.18, 10.55, 23.54], [-0.11, 1.54, 2.19], [2.42, 7.72, 2.73], [2.38, 4.84, 3.22], [-0.07, 6.43, 3.86], [-0.02, 3.52, 4.35], [-0.04, 0.55, 4.97], [2.42, 6.76, 5.53], [2.43, 3.83, 6.07], [-0.05, 5.47, 6.66], [-0.04, 2.55, 7.16], [2.4, 8.76, 7.75], [2.39, 5.82, 8.3], [2.4, 2.9, 8.89], [-0.06, 4.49, 9.49], [-0.02, 1.58, 9.99], [2.41, 7.84, 10.46], [2.37, 4.84, 11.11], [-0.09, 6.56, 11.54], [-0.08, 3.66, 12.34], [-0.14, 0.66, 12.79], [-0.12, 6.16, 14.23], [2.36, 4.58, 14.53], [2.27, 6.86, 12.92], [0.01, 1.39, 15.66], [0.04, 4.23, 16.19], [2.5, 2.66, 16.82], [2.46, 5.58, 17.33], [2.49, 8.58, 17.96], [0.02, 2.37, 18.48], [0.01, 5.3, 19.03], [2.49, 3.67, 19.63], [2.48, 6.6, 20.13], [0.05, 0.41, 20.73], [0.05, 3.34, 21.3], [0.02, 6.28, 21.81], [2.48, 4.72, 22.46], [2.48, 7.61, 22.93], [0.02, 1.44, 23.62], [7.21, 1.54, 2.19], [9.75, 7.72, 2.73], [9.71, 4.84, 3.23], [7.26, 6.43, 3.87], [7.31, 3.52, 4.36], [7.29, 0.55, 4.98], [9.75, 6.76, 5.53], [9.75, 3.84, 6.07], [7.29, 5.47, 6.67], [7.28, 2.55, 7.18], [9.72, 8.75, 7.78], [9.72, 5.83, 8.36], [9.74, 2.89, 8.84], [7.28, 4.47, 9.53], [7.32, 1.56, 10.01], [9.74, 7.75, 10.7], [9.67, 4.89, 11.22], [7.3, 6.5, 11.59], [7.0, 3.48, 12.78], [7.17, 0.59, 12.79], [7.24, 6.22, 14.14], [9.65, 4.63, 14.29], [9.9, 7.54, 15.09], [7.32, 1.35, 15.67], [7.4, 4.25, 16.15], [9.82, 2.66, 16.84], [9.8, 5.58, 17.29], [9.8, 8.57, 17.91], [7.35, 2.37, 18.46], [7.36, 5.3, 19.02], [9.82, 3.68, 19.62], [9.81, 6.61, 20.11], [7.37, 0.41, 20.72], [7.39, 3.34, 21.3], [7.35, 6.28, 21.8], [9.81, 4.72, 22.46], [9.81, 7.61, 22.93], [7.35, 1.44, 23.62], [4.78, 6.11, 2.18], [7.31, 12.3, 2.74], [7.26, 9.41, 3.23], [4.82, 11.0, 3.87], [4.86, 8.09, 4.35], [4.85, 5.12, 4.99], [7.32, 11.33, 5.53], [7.31, 8.4, 6.09], [4.84, 10.05, 6.66], [4.85, 7.11, 7.18], [7.28, 13.33, 7.78], [7.29, 10.41, 8.35], [7.28, 7.47, 8.91], [4.87, 9.09, 9.48], [4.83, 6.15, 10.01], [7.34, 12.31, 10.69], [7.25, 9.46, 11.23], [4.88, 11.13, 11.58], [4.81, 8.23, 12.25], [4.69, 5.18, 12.79], [4.8, 10.75, 14.16], [7.22, 9.25, 14.33], [7.45, 12.13, 15.1], [4.88, 5.96, 15.66], [4.97, 8.83, 16.18], [7.4, 7.26, 16.8], [7.37, 10.17, 17.28], [7.36, 13.14, 17.9], [4.92, 6.93, 18.49], [4.92, 9.87, 19.03], [7.38, 8.24, 19.61], [7.37, 11.18, 20.12], [4.94, 4.98, 20.72], [4.95, 7.92, 21.3], [4.91, 10.86, 21.81], [7.37, 9.29, 22.46], [7.37, 12.18, 22.92], [4.91, 6.02, 23.62], [2.53, 7.65, 15.32]], "top_of_the_easiest_route_A": [[-1.25, 2.78, 1.19], [3.69, 4.46, 1.52], [3.72, 4.38, 24.13], [-1.21, 2.72, 24.5], [-1.03, 5.62, 25.43], [1.4, 4.03, 25.71], [6.08, 2.78, 1.19], [11.02, 4.46, 1.52], [11.05, 4.38, 24.13], [6.12, 2.72, 24.5], [6.3, 5.62, 25.43], [8.72, 4.03, 25.71], [3.64, 7.35, 1.19], [8.58, 9.03, 1.52], [8.61, 8.95, 24.13], [3.68, 7.29, 24.5], [3.85, 10.19, 25.43], [6.28, 8.6, 25.71], [2.5, 2.85, 1.23], [0.11, 4.41, 1.47], [0.14, 4.35, 24.16], [2.49, 2.67, 24.47], [2.75, 5.68, 25.68], [2.63, 8.56, 25.68], [9.83, 2.85, 1.23], [7.44, 4.41, 1.47], [7.47, 4.35, 24.16], [9.82, 2.67, 24.47], [10.08, 5.68, 25.68], [9.96, 8.56, 25.68], [7.38, 7.42, 1.23], [5.0, 8.98, 1.47], [5.02, 8.92, 24.16], [7.38, 7.24, 24.47], [7.64, 10.25, 25.68], [7.51, 13.14, 25.68], [1.2, 6.06, 2.14], [1.17, 3.13, 2.7], [-1.25, 4.78, 3.24], [3.63, 6.39, 3.84], [3.61, 3.46, 4.39], [1.16, 5.09, 4.94], [1.16, 2.14, 5.51], [-1.29, 3.78, 6.06], [3.6, 5.41, 6.65], [1.15, 7.04, 7.18], [1.16, 4.09, 7.72], [1.16, 1.13, 8.29], [-1.33, 2.78, 8.84], [3.59, 4.41, 9.45], [1.12, 6.06, 9.96], [1.17, 3.07, 10.4], [-1.44, 4.8, 11.07], [3.49, 6.31, 11.69], [3.44, 3.52, 12.4], [0.79, 4.92, 12.66], [3.99, 6.62, 14.07], [-1.3, 4.75, 14.53], [1.34, 3.04, 15.23], [1.34, 6.06, 15.53], [3.78, 4.38, 16.24], [-1.16, 2.77, 16.84], [-1.16, 5.71, 17.36], [1.31, 4.07, 17.93], [1.29, 6.99, 18.46], [3.73, 5.36, 19.02], [-1.15, 3.74, 19.62], [1.28, 2.1, 20.15], [1.29, 5.03, 20.72], [1.27, 7.97, 21.27], [3.73, 6.33, 21.85], [-1.16, 4.7, 22.43], [1.27, 3.06, 22.94], [1.3, 5.99, 23.54], [8.52, 6.06, 2.15], [8.5, 3.13, 2.71], [6.08, 4.78, 3.24], [10.96, 6.39, 3.84], [10.94, 3.46, 4.4], [8.49, 5.09, 4.96], [8.48, 2.15, 5.52], [6.04, 3.78, 6.08], [10.92, 5.4, 6.65], [8.47, 7.03, 7.2], [8.46, 4.11, 7.78], [8.45, 1.19, 8.28], [6.01, 2.81, 8.9], [10.89, 4.38, 9.48], [8.44, 6.03, 10.02], [8.44, 3.13, 10.58], [6.02, 4.73, 11.24], [10.89, 6.35, 11.5], [10.79, 3.41, 12.55], [8.38, 5.1, 12.84], [11.04, 6.38, 14.15], [6.12, 4.7, 14.44], [8.6, 3.11, 15.09], [8.61, 6.02, 15.64], [11.03, 4.37, 16.2], [6.16, 2.76, 16.78], [6.19, 5.69, 17.34], [8.61, 4.06, 17.91], [8.62, 6.99, 18.48], [11.06, 5.36, 19.04], [6.19, 3.73, 19.62], [8.61, 2.1, 20.14], [8.62, 5.03, 20.73], [8.6, 7.97, 21.28], [11.06, 6.33, 21.85], [6.17, 4.71, 22.43], [8.6, 3.06, 22.94], [8.63, 5.99, 23.54], [6.08, 10.63, 2.14], [6.06, 7.7, 2.71], [3.64, 9.35, 3.24], [8.52, 10.96, 3.83], [8.49, 8.03, 4.4], [6.05, 9.66, 4.96], [6.04, 6.72, 5.53], [3.6, 8.34, 6.07], [8.47, 9.98, 6.65], [6.05, 11.6, 7.18], [6.02, 8.67, 7.79], [6.02, 5.74, 8.36], [3.57, 7.36, 8.93], [8.43, 9.0, 9.47], [6.03, 10.63, 10.0], [5.97, 7.7, 10.66], [3.56, 9.3, 11.23], [8.5, 10.97, 11.6], [8.35, 8.07, 12.47], [5.94, 9.7, 12.83], [8.6, 10.95, 14.08], [3.68, 9.31, 14.45], [6.23, 7.68, 15.12], [6.19, 10.61, 15.64], [8.6, 8.96, 16.21], [3.75, 7.34, 16.8], [3.75, 10.26, 17.38], [6.18, 8.63, 17.91], [6.19, 11.57, 18.48], [8.61, 9.94, 19.03], [3.74, 8.3, 19.62], [6.16, 6.67, 20.14], [6.17, 9.6, 20.73], [6.16, 12.54, 21.28], [8.62, 10.9, 21.86], [3.73, 9.27, 22.43], [6.16, 7.63, 22.95], [6.18, 10.56, 23.54], [-0.12, 1.52, 2.18], [2.41, 7.7, 2.73], [2.37, 4.81, 3.22], [-0.08, 6.4, 3.86], [-0.04, 3.47, 4.34], [-0.06, 0.5, 4.97], [2.4, 6.71, 5.53], [2.4, 3.77, 6.06], [-0.08, 5.4, 6.64], [-0.08, 2.46, 7.13], [2.37, 8.66, 7.78], [2.36, 5.76, 8.32], [2.38, 2.79, 8.85], [-0.13, 4.43, 9.31], [2.33, 7.66, 10.73], [2.3, 4.7, 11.05], [-0.13, 6.42, 11.51], [0.04, 3.42, 13.93], [-0.18, 0.63, 12.8], [-0.1, 6.35, 14.1], [2.36, 5.69, 13.51], [2.62, 7.74, 15.2], [0.04, 1.36, 15.78], [0.1, 4.43, 16.29], [2.55, 2.8, 16.78], [2.52, 5.67, 17.26], [2.51, 8.63, 17.93], [0.06, 2.44, 18.5], [0.06, 5.37, 19.03], [2.53, 3.74, 19.62], [2.51, 6.66, 20.11], [0.07, 0.45, 20.74], [0.07, 3.38, 21.3], [0.04, 6.32, 21.81], [2.5, 4.75, 22.47], [2.49, 7.63, 22.93], [0.03, 1.45, 23.62], [7.21, 1.52, 2.18], [9.74, 7.7, 2.73], [9.7, 4.81, 3.23], [7.24, 6.39, 3.87], [7.29, 3.48, 4.35], [7.27, 0.51, 4.97], [9.72, 6.71, 5.53], [9.72, 3.78, 6.07], [7.25, 5.4, 6.67], [7.26, 2.48, 7.17], [9.67, 8.66, 7.74], [9.67, 5.74, 8.35], [9.72, 2.83, 8.84], [7.23, 4.39, 9.55], [7.22, 1.48, 9.97], [9.58, 7.68, 10.63], [9.62, 4.78, 11.27], [7.24, 6.45, 11.59], [7.0, 3.45, 12.8], [7.12, 0.57, 12.78], [7.3, 6.3, 14.13], [9.69, 4.8, 14.37], [9.88, 7.63, 15.22], [7.39, 1.44, 15.66], [7.43, 4.35, 16.16], [9.89, 2.79, 16.78], [9.83, 5.66, 17.32], [9.83, 8.64, 17.96], [7.4, 2.43, 18.47], [7.39, 5.37, 19.04], [9.85, 3.73, 19.62], [9.83, 6.66, 20.13], [7.4, 0.46, 20.73], [7.4, 3.39, 21.3], [7.37, 6.32, 21.81], [9.83, 4.75, 22.46], [9.83, 7.63, 22.93], [7.36, 1.46, 23.62], [4.77, 6.09, 2.18], [7.3, 12.27, 2.74], [7.25, 9.38, 3.23], [4.8, 10.96, 3.86], [4.84, 8.04, 4.35], [4.83, 5.08, 4.98], [7.29, 11.28, 5.52], [7.27, 8.35, 6.08], [4.81, 9.96, 6.65], [4.82, 7.04, 7.18], [7.24, 13.26, 7.79], [7.24, 10.31, 8.35], [7.25, 7.37, 8.88], [4.8, 8.93, 9.54], [4.77, 6.06, 10.06], [7.27, 12.24, 10.71], [7.16, 9.36, 11.27], [4.84, 11.0, 11.58], [4.61, 8.04, 12.72], [4.76, 5.1, 12.81], [4.87, 10.85, 14.14], [7.24, 9.34, 14.35], [7.48, 12.21, 15.16], [4.93, 6.0, 15.67], [5.04, 8.93, 16.19], [7.43, 7.33, 16.81], [7.39, 10.24, 17.31], [7.41, 13.22, 17.96], [4.95, 7.0, 18.48], [4.93, 9.94, 19.03], [7.4, 8.31, 19.62], [7.41, 11.22, 20.14], [4.95, 5.03, 20.73], [4.96, 7.95, 21.31], [4.93, 10.89, 21.8], [7.38, 9.32, 22.47], [7.38, 12.2, 22.93], [4.92, 6.03, 23.62], [-0.2, 3.41, 11.66], [-0.09, 1.39, 9.89]]}, "run_times": ["search for forms and paths on the learned potential PET-MAD (265 atoms): 17,290 s on 16 vCPUs (AMD EPYC).", "r²SCAN relaxations of forms, paths and saddles in the DFT code, 16 runs (265 atoms): 14 to 222 s each on one H100.", "force constants on the learned potential PET-MAD, from which DFT's optimiser starts, 12 runs (265 atoms): 111 to 370 s each on 8 vCPUs (AMD EPYC, AMD EPYC 9755, Intel Xeon).", "search for forms and paths on the learned potential PET-MAD, 26 runs (129 to 265 atoms): 2 to 4,929 s each on 8 vCPUs (AMD EPYC, AMD EPYC 9755, Intel Xeon).", "r²SCAN single point, with a search for lower electronic states, in the DFT code, 22 runs (129 to 433 atoms): 37 to 166 s each on one H100.", "PBEsol stresses of the perfect crystal, for its lattice, in the DFT code (2 atoms): 5 s on 16 vCPUs (AMD EPYC).", "PBEsol single point, with a search for lower electronic states, in the DFT code, 6 runs (129 to 265 atoms): 23 to 49 s each on one H100.", "RPBE stresses of the perfect crystal, for its lattice, in the DFT code (2 atoms): 5 s on 16 vCPUs (AMD EPYC).", "RPBE single point, with a search for lower electronic states, in the DFT code, 6 runs (129 to 265 atoms): 22 to 44 s each on one H100.", "r²SCAN relaxations of forms, paths and saddles in the DFT code, 17 runs (129 atoms): 213 to 5,205 s each on 8 vCPUs (AMD EPYC, AMD EPYC 9755).", "r²SCAN single point, with a search for lower electronic states, in the DFT code (128 atoms): 316 s on 16 vCPUs (AMD EPYC).", "PBEsol single point, with a search for lower electronic states, in the DFT code (128 atoms): 151 s on 16 vCPUs (AMD EPYC).", "RPBE single point, with a search for lower electronic states, in the DFT code (128 atoms): 141 s on 16 vCPUs (AMD EPYC).", "r²SCAN relaxation (129 atoms): 220 s on 8 vCPUs (AMD EPYC 9755).", "r²SCAN relaxation (433 atoms): 22 s on one H100."]}